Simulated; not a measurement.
{"formula": "Ba5Dy8Zn4O21", "space_group": "I4/m", "property": "phonon spectrum", "method": {"name": "harmonic phonons by finite displacements in r²SCAN", "program": "Our DFT code for the forces and phonopy 4.13 for the interpolation, with our own scripts for the force constants and sums", "known_error": "In our tests of r²SCAN on insulators without moments, the highest optical frequency at Γ, without any longitudinal shift, was typically 1.3% from the measured one (91 crystals) and the entropy at 298 K 1.2% (62), with nine in ten within about 6 and 4%, but one soft polar mode was 30% too low."}, "notes": ["The force constants are from frozen waves at 4 distinct wavevectors, on a superlattice that is at least 11 Å across.", "The LO–TO splitting is from Born charges and ε∞ found by perturbation theory in our DFT code with r²SCAN.", "The optical frequencies at Γ are without the shift of the longitudinal modes.", "The sums over the modes are given whether or not the crystal survives to each temperature, and leave out anharmonicity and thermal expansion.", "The sums also lack the part of the 4f electrons that are held in the core.", "An instability between the calculated wavevectors could be missed, as could a weak one to a uniform strain.", "The Debye temperature is that of a Debye spectrum with the same mean frequency, and can lie far from the usual one, which rests on the sound waves.", "The dispersion's lines are in the reciprocal axes of the conventional cell, and run from Γ up to the wave that doubles the primitive cell. A point with * is interpolated, which is least sure for the lowest branches, and can make a real mode imaginary. At ζ = 0 the longitudinal modes have their shift for that direction. Only the lowest and the highest modes are listed, and … stands for the rest.", "Wavevectors q are in the reciprocal axes of the conventional cell. After ≡ comes the shortest equivalent one.", "Our tests of these vibrations against measurement had no crystal with a partly filled 4f shell in the core.", "The remaining notes are on the crystal's structure and ground state.", "Dy is calculated as trivalent, with its 4f electrons held in the core, so their moment and levels are left out. Its PAW file is pslibrary's, regenerated with an added f projector that was set by agreement with VASP.", "The gap in r²SCAN is usually too narrow, but the 4f levels that are left out, above all Pr's and Tb's, can really lie inside a wide gap, and make the real one narrower still."], "values": {"has_imaginary_modes": false, "highest_frequency_cm-1": 610, "optical_frequencies_at_gamma_cm-1": [66, 68, 77, 77, 81, 81, 81, 85, 89, 92, 92, 98, 98, 99, 102, 105, 105, 111, 117, 117, 120, 125, 127, 130, 131, 136, 138, 142, 142, 144, 148, 148, 154, 155, 166, 167, 168, 168, 172, 172, 180, 180, 182, 189, 190, 191, 191, 199, 213, 215, 223, 228, 228, 232, 232, 242, 242, 242, 243, 245, 272, 280, 281, 281, 291, 291, 294, 302, 302, 304, 304, 312, 317, 326, 326, 327, 341, 349, 354, 354, 354, 371, 373, 373, 393, 399, 399, 414, 435, 436, 436, 439, 461, 467, 467, 470, 471, 476, 476, 493, 494, 514, 514, 541, 566, 577, 577, 580, 595, 601, 601], "highest_longitudinal_frequency_at_gamma_cm-1": 602, "frequencies_at_zone_boundary_cm-1": {"q = (1/2, 1/2, 0)": [36, 44, 45, 56, 74, 79, 79, 82, 82, 85, 88, 88, 89, 90, 92, 96, 98, 98, 100, 105, 111, 113, 119, 119, 123, 128, 129, 130, 132, 137, 138, 140, 143, 149, 155, 155, 160, 161, 161, 165, 170, 173, 174, 175, 179, 182, 184, 192, 193, 197, 199, 212, 222, 222, 224, 225, 226, 233, 236, 238, 248, 260, 263, 272, 273, 274, 289, 291, 294, 295, 297, 298, 305, 307, 309, 327, 332, 337, 347, 349, 355, 360, 362, 365, 370, 372, 383, 390, 401, 414, 430, 438, 438, 438, 446, 460, 464, 475, 475, 476, 476, 493, 495, 501, 534, 534, 548, 566, 567, 578, 588, 591, 603, 604], "q = (0, 0, 1) ≡ (1, 0, 0)": [53, 53, 56, 61, 62, 62, 64, 67, 80, 86, 87, 87, 94, 94, 98, 100, 100, 102, 104, 114, 115, 115, 124, 125, 125, 125, 128, 133, 133, 135, 136, 137, 142, 142, 148, 152, 153, 159, 163, 163, 163, 163, 170, 181, 181, 181, 186, 186, 194, 200, 201, 220, 221, 221, 228, 229, 230, 230, 235, 247, 247, 250, 259, 259, 266, 277, 284, 295, 295, 296, 301, 306, 306, 308, 310, 324, 328, 343, 343, 348, 348, 354, 368, 368, 371, 378, 382, 386, 417, 422, 422, 425, 437, 437, 454, 454, 456, 473, 473, 475, 476, 495, 497, 510, 535, 535, 556, 568, 568, 569, 588, 596, 596, 610], "q = (1/2, 0, 1/2)": [66, 67, 70, 74, 75, 80, 80, 82, 84, 85, 86, 88, 91, 95, 99, 100, 100, 102, 106, 109, 110, 113, 119, 119, 124, 124, 132, 134, 136, 140, 141, 147, 151, 153, 157, 165, 166, 167, 170, 173, 175, 175, 178, 187, 189, 190, 201, 218, 223, 224, 224, 227, 228, 229, 230, 241, 243, 243, 252, 257, 261, 267, 270, 279, 283, 288, 288, 299, 299, 308, 311, 321, 329, 340, 347, 353, 354, 365, 368, 374, 381, 383, 389, 390, 394, 394, 403, 406, 409, 410, 420, 421, 423, 433, 442, 450, 452, 455, 475, 480, 486, 487, 500, 522, 530, 535, 535, 554, 558, 567, 570, 572, 575, 587]}, "dispersion_cm-1": {"(ζ, 0, 0)": {"ζ = 0": [0, 0, 0, 66, 68, 77, 77, 81, 81, 84, 85, 89, 92, 93, 98, 99, 99, 102, 105, 105, "…", 580, 583, 595, 601, 602], "ζ = 1/2*": [29, 33, 58, 62, 68, 68, 72, 81, 81, 82, 87, 89, 90, 91, 93, "…", 575, 588, 594, 599, 607], "ζ = 1": [53, 53, 56, 61, 62, 62, 64, 67, 80, 86, 87, 87, 94, 94, 98, 100, 100, 102, 104, 114, "…", 568, 568, 569, 588, 596, 596, 610]}, "(ζ, ζ, 0)": {"ζ = 0": [0, 0, 0, 66, 68, 77, 77, 81, 81, 84, 85, 89, 92, 93, 98, 99, 99, 102, 105, 105, "…", 580, 583, 595, 601, 602], "ζ = 1/4*": [20, 26, 45, 58, 67, 76, 76, 78, 84, 84, 87, 91, 94, 94, 94, 96, "…", 578, 587, 592, 603, 603], "ζ = 1/2": [36, 44, 45, 56, 74, 79, 79, 82, 82, 85, 88, 88, 89, 90, 92, "…", 578, 588, 591, 603, 604]}, "(0, 0, ζ)": {"ζ = 0": [0, 0, 0, 66, 68, 77, 77, 81, 81, 83, 85, 89, 92, 92, 98, 98, 99, 102, 105, 105, 114, 117, 117, "…", 566, 577, 577, 580, 595, 601, 601], "ζ = 1/2*": [65, 65, 71, 71, 72, 78, 79, 84, 85, 85, 89, 89, 90, 95, 99, 100, 100, 104, 106, 109, 109, "…", 554, 557, 566, 566, 576, 576, 588], "ζ = 1": [53, 53, 56, 61, 62, 62, 64, 67, 80, 86, 87, 87, 94, 94, 98, 100, 100, 102, 104, 114, "…", 568, 568, 569, 588, 596, 596, 610]}}, "density_of_states": {"bin_width_cm-1": 40, "percent_of_modes": [0, 6, 15, 11, 10, 8, 6, 7, 6, 7, 6, 5, 3, 4, 5, 0]}, "mean_frequency_cm-1": 270, "mean_frequency_by_element_cm-1": {"Ba": 103, "Dy": 147, "Zn": 195, "O": 372}, "debye_temperature_of_the_mean_frequency_K": 519, "widest_gap_cm-1": 0, "zero_point_energy_meV_per_atom": 50.3, "vibrational_free_energy_meV_per_atom": {"50 K": 50, "100 K": 48, "200 K": 35, "298 K": 13, "600 K": -93, "1000 K": -291}, "vibrational_entropy_J_per_K_mol_atoms": {"50 K": 2.1, "100 K": 7.3, "200 K": 17.3, "298 K": 25.1, "600 K": 41.0, "1000 K": 53.4}, "isochoric_heat_capacity_J_per_K_mol_atoms": {"50 K": 4.6, "100 K": 10.7, "200 K": 18.0, "298 K": 21.1, "600 K": 23.8, "1000 K": 24.5}, "isochoric_specific_heat_at_298_K_J_per_g_K": 0.311, "mean_on_site_force_constant_N_per_m": {"Ba": 101, "Dy": 252, "Zn": 172, "O": 145}, "rms_displacement_along_one_axis_at_298_K_Å": {"Ba": 0.084, "Dy": 0.062, "Zn": 0.073, "O": 0.084}, "rms_displacement_along_one_axis_at_0_K_Å": {"Ba": 0.037, "Dy": 0.029, "Zn": 0.04, "O": 0.058}, "rms_displacement_by_axis_at_298_K_Å": {"Ba": {"c": 0.081, "perpendicular to c": 0.085}, "Dy": {"c": 0.063, "perpendicular to c": 0.062}, "Zn": {"c": 0.074, "perpendicular to c": 0.073}, "O": {"c": 0.084, "perpendicular to c": 0.084}}}, "structure": {"cell": {"a": 13.743, "c": 5.701}, "sites": [["Ba", "2a", 0, 0, 0], ["Ba", "8h", 0.1392, 0.4649, 0], ["Dy", "8h", 0.1676, 0.7527, 0], ["Dy", "8h", 0.3571, 0.5881, 0], ["Zn", "8h", 0.0406, 0.2509, 0], ["O", "2b", 0, 0, 0.5], ["O", "8h", 0.037, 0.6284, 0], ["O", "16i", 0.0476, 0.8221, 0.2491], ["O", "16i", 0.1476, 0.2583, 0.2467]], "relaxed_in": "r²SCAN", "starting_structure": "a measured one from the Crystallography Open Database"}, "ground_state": {"method": "r²SCAN", "program": "our DFT code", "energy_above_hull_meV_per_atom": 0, "magnetic_order_without_4f_moments": "none"}, "notes_on_the_results": {"notes": ["The zone's boundary is listed only where a wave doubles the cell. The softest mode there has 58% of its kinetic energy on Dy, 18% on Ba, 15% on O and 10% on Zn, and moves the atoms mostly along c.", "The spectrum has no gap wider than 6 cm⁻¹."]}, "run_times": {"this_property": ["Our DFT code, r²SCAN single point (38 atoms, 24 k-points): 18 s on 4 vCPUs (AMD EPYC).", "Our DFT code, r²SCAN single point, 147 runs: from 11 s (38 atoms, 24 k-points) to 59 s (76 atoms, 12 k-points) on 16 vCPUs, summing to 65 min.", "Our DFT code, r²SCAN DFPT permittivity and Born charges with their ground state (38 atoms, 24 k-points, 24-point k-mesh for the field's response in a reduced basis): 7.3 min on 16 vCPUs (AMD EPYC).", "phonopy, phonon spectrum and thermal properties from given force constants (38 atoms): 13 s on 4 vCPUs (AMD EPYC).", "phonopy, phonon density of states from given force constants (38 atoms): 6 s on 4 vCPUs (AMD EPYC).", "phonopy, phonon dispersion from given force constants (38 atoms): 2 s on 4 vCPUs (AMD EPYC).", "Together these used 19 vCPU-hours."]}}